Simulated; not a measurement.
{"formula": "K3Ag2HgF9", "space_group": "C2/m", "property": "band gap", "method": {"name": "HSE06, without phonons or spin–orbit coupling", "program": "dft", "known_error": "We have no test on such magnets, and in our tests on 44 magnetic insulators of 3d metals HSE06 missed the measured gap by 0.7 eV on average."}, "notes": ["Whether the gap is direct is judged in the zone of the magnetic cell, which is twice as large as the crystal's primitive cell and folds its bands.", "HSE06 with spin–orbit coupling isn't set up here for magnets.", "Spin–orbit coupling, which is left out, may change this gap.", "The remaining notes are on the crystal's structure and ground state.", "Without a U, r²SCAN can turn an insulating oxide or halide with moments into a metal.", "r²SCAN can give a metal moments that are too large, or that the real one lacks, and can choose the wrong order."], "caution": "The crystal's structure or ground state is in some doubt; see the notes after the results.", "structure": {"cell": {"a": 10.468, "b": 6.172, "c": 7.701, "beta": 90.06}, "sites": [["K", "2a", 0, 0, 0], ["K", "4i", 0.328, 0, 0.3031], ["Ag", "4i", 0.34, 0, 0.8332], ["Hg", "2c", 0, 0, 0.5], ["F", "2b", 0, 0.5, 0], ["F", "4e", 0.25, 0.25, 0], ["F", "4i", 0.2028, 0, 0.6263], ["F", "8j", 0.0485, 0.243, 0.2979]], "relaxed_in": "r²SCAN", "starting_structure": "a calculated one from the Alexandria database"}, "values": {"band_gap_eV": 0.48, "gap_type": "direct", "least_direct_gap_eV": 0.48, "band_gap_with_spin_orbit_eV": null, "sizes_of_the_largest_moments_within_atomic_spheres_μB": {"Ag": 0.59, "F": 0.1}}, "ground_state": {"method": "r²SCAN", "program": "dft", "energy_above_hull_meV_per_atom": 27, "band_gap_eV": 0.0, "band_gap_with_spin_orbit_eV": 0.0, "magnetic_order": "antiferromagnetic"}, "notes_on_the_results": {"notes": ["The remaining notes are on the crystal's structure and ground state.", "The crystal's relaxation began in space group P-3m1 with 15 atoms in the primitive cell, and didn't keep that symmetry.", "Against the structure on which the magnetic orders were first compared, the lowest one's relaxation strains the crystal by up to 2.0% and shifts atoms by up to 0.57 Å."]}, "run_times": {"this_property": ["HSE06 single point with band energies, 3 runs (30 atoms, 36 k-points, spin-polarised): from 2.2 min (bands at 5 k-points) to 3.9 min (bands at 9 k-points) on 32 vCPUs (Intel Xeon), summing to 8.9 min.", "PBEsol+U single point, 2 runs (30 atoms, 8 k-points, spin-polarised): 25 to 30 s each on 4 vCPUs (Intel Xeon).", "PBEsol+U search for the lowest filling of the orbitals (30 atoms, 8 k-points, spin-polarised, light settings): 1.7 min on 4 vCPUs (Intel Xeon).", "Together these used 4.9 vCPU-hours."]}}